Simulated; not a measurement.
{"formula": "K3Sr2NpS6", "space_group": "C2/m", "property": "effective masses", "method": {"name": "r²SCAN+rVV10 without spin–orbit coupling or phonons, as the bare bands' conductivity masses, averaged over each edge's carriers at 300 K", "program": "The DFT code and BoltzTraP2 26.3.1"}, "notes": ["A carrier's mass is the harmonic mean over directions.", "The distance to the next band is the least at one k-point, among the states within 0.1 eV of the edge.", "The moments are held in their order, which a real crystal may have lost at 300 K. Another order, even of nearly the same energy, can halve or double a heavy mass.", "Values are capped at 50 mₑ. A heavier mass is only rough, and the interpolation's noise can make it far too light.", "In reality an actinide's 5f bands are much changed by spin–orbit coupling and by correlation, which are left out, so the figures for any edge that is made of them are only a rough guide.", "The remaining notes are on the crystal's structure and ground state.", "A partly filled 5f shell has several states in r²SCAN, and a calculation can end in one that is up to 0.1 eV per atom above the lowest, with another gap and another ranking of the magnetic orders.", "The ground state's moments on neptunium are the spins alone, without the orbital moments that spin–orbit coupling brings. The real moments on neptunium, and their order, may be quite different, or they may vanish.", "r²SCAN puts the filled 5f levels of neptunium too high and the empty ones too low, so the real gap may be much wider than r²SCAN's.", "r²SCAN+rVV10 can choose the wrong magnetic order, or give one to a crystal that really has none."], "caution": "Some of these results are doubtful; see the notes after them.", "values": {"electron_mass_mₑ": 5.6, "electron_masses_by_direction_mₑ": {"along a": 2.0, "along b": "over 50", "normal to the ab plane": "over 50"}, "electron_density_of_states_mass_mₑ": 8.2, "effective_density_of_conduction_states_at_300_K_per_cm3": 5.9e+20, "distance_to_the_next_conduction_band_of_its_spin_eV": 0.0, "hole_mass_mₑ": 8.1, "hole_masses_by_direction_mₑ": {"along a": 2.8, "along b": "over 50", "normal to the ab plane": "over 50"}, "hole_density_of_states_mass_mₑ": 8.9, "effective_density_of_valence_states_at_300_K_per_cm3": 6.7e+20, "distance_to_the_next_valence_band_of_its_spin_eV": 0.2}, "structure": {"cell": {"a": 7.274, "b": 12.593, "c": 7.646, "beta": 108.59}, "sites": [["K", "2a", 0, 0, 0], ["K", "4g", 0, 0.3275, 0], ["Sr", "4h", 0, 0.1666, 0.5], ["Np", "2d", 0, 0.5, 0.5], ["S", "4i", 0.2733, 0, 0.7091], ["S", "8j", 0.2202, 0.3501, 0.7101]], "relaxed_in": "r²SCAN+rVV10", "starting_structure": "a calculated one from the Alexandria database"}, "ground_state": {"method": "r²SCAN+rVV10", "program": "dft", "energy_above_hull_meV_per_atom": 18, "magnetic_order": "antiferromagnetic"}, "notes_on_the_results": {"notes": ["Electrons: 1.96 mₑ along a, 50 along b and 130 normal to the ab plane, with a harmonic mean of 5.57. Their density-of-states mass, with all bands and valleys, is 8.17 mₑ. At the edge's own wavevector, the next band of its spin lies 0.18 eV higher. Among the states within 0.1 eV of the edge, that vertical distance falls to zero.", "Holes: 2.77 mₑ along a, 120 along b and 570 normal to the ab plane, with a harmonic mean of 8.08. Their density-of-states mass, with all bands and valleys, is 8.90 mₑ. At the edge's own wavevector, the next band of its spin lies 0.29 eV lower. Among the states within 0.1 eV of the edge, that vertical distance falls to about 0.20 eV.", "HSE06 puts a band edge in another valley, so the masses may differ from these.", "The gap of these bands, 0.84 eV, is well under HSE06's, 2.01, so their edges may be other states than the real ones, or have other shapes.", "The magnetic cell is twice as large as the crystal's primitive cell. That folds the bands, so the next band can be the same one, brought from another wavevector."], "on_the_method": {"known_error": "We have no test on magnets or on bands as narrow as its electrons' and holes', whose masses depend strongly on the functional, and whose real carriers often hop as small polarons."}}, "run_times": {"this_property": ["r²SCAN+rVV10 single point with band energies, 5 runs (24 atoms, 96 k-points, spin-polarised): from 1.9 min (bands at 63 k-points) to 5.2 min (bands at 320 k-points) on 16 vCPUs, summing to 15 min.", "BoltzTraP2, band interpolation and Boltzmann transport (24 atoms, 12 bands, 268 irreducible k-points): 5 s on 4 vCPUs (AMD EPYC).", "Together these used 3.9 vCPU-hours."]}}